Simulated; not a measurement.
{"formula": "RhSn2", "space_group": "I4/mcm", "property": "relaxed structure and ground state", "method": {"name": "r²SCAN+D4", "program": "dft", "in_general": "The crystal is relaxed with density functional theory in a plane-wave PAW code, using r²SCAN+D4, with spin. That is r²SCAN, a meta-GGA functional, with the D4 correction for dispersion forces. DFT starts from a learned potential's guess (PET-MAD or PET-OMat) where that lies near the starting structure, and from the starting structure too where the guess goes far. A few collinear magnetic orders are tried wherever a moment survives, and the relaxation keeps the starting symmetry unless such an order lowers it. All this is at 0 K, for perfectly ordered crystals, without zero-point energy, spin–orbit coupling or a Hubbard U. D4 adds an attraction between pairs of atoms, whose strength goes by their elements, their numbers of neighbours and their estimated charges, and a term for triples. For many elements the pairs' strength can change abruptly with the number of neighbours, which put steps of up to 40 meV per atom in the energies of their measured crystals as we scaled the cells. Such steps turned up with Be, Na, Mg, K, Ca, Cr, Mn, Fe, Co, Ni, Rb, Sr, Tc, Ru, Pd, In, Sn, Cs, Ba, Eu, Re, Os, Tl and Pb, though seldom with some of them. Smaller ones, of up to about 7 meV per atom, also turned up with some of the other elements, most often Mo and W.", "caveats": ["Grey tin, the reference for Sn, really lies about 0.02 eV per atom below white tin, the metal (Mehl et al., arXiv:2010.07168), and r²SCAN makes that 0.13. So a metal's formation energy can be about 0.1 eV too high for each Sn atom, as our fit to measured intermetallics also finds, with a wide scatter. That changes its energy above competing phases only as far as elemental Sn is one of those competing phases."]}, "notes": ["Grey tin, the reference for Sn, really lies about 0.02 eV per atom below white tin, the metal (Mehl et al., arXiv:2010.07168), and r²SCAN makes that 0.13. So a metal's formation energy can be about 0.1 eV too high for each Sn atom, as our fit to measured intermetallics also finds, with a wide scatter. That changes its energy above competing phases only as far as elemental Sn is one of those competing phases.", "The dispersion term of r²SCAN+D4 can change abruptly with an atom's number of neighbours. As we scaled measured crystals' cells, this put steps of up to 7 meV per atom in the energies of some with Sn. We didn't check this crystal or its elements' references for such a step. One could make its cell and energy wrong."], "values": {"volume_Å3_per_atom": 19.48, "density_g_per_cm3": 9.67, "formation_energy_eV_per_atom": -0.383, "band_gap_eV": 0.0, "magnetic_order": "none"}, "structure": {"cell": {"a": 6.412, "c": 5.686}, "sites": [["Rh", "4a", 0, 0, 0.25], ["Sn", "8h", 0.162, 0.662, 0]], "relaxed_in": "r²SCAN+D4", "starting_structure": "a measured one from the Crystallography Open Database", "before_relaxation": {"space_group": "I4/mcm", "cell": {"a": 6.41, "c": 5.656}, "sites": [["Rh", "4a", 0, 0, 0.25], ["Sn", "8h", 0.1605, 0.6605, 0]]}}, "measured": ["Measured at an unlisted temperature: a = 6.410 Å and c = 5.656 Å (Havinga et al., Journal of the Less-Common Metals 27, 169, 1972; COD 1523795). The relaxed volume is 0.6% larger. In the measured cell, the relaxed fractional coordinates put every atom within 0.02 Å of its measured place."], "notes_on_the_results": {"notes": ["Relaxed RhSn₂: space group I4/mcm, 6 atoms in the primitive cell, 19.48 Å³ per atom, 9.67 g/cm³", "Neighbours: Rh has 8 Sn at 2.79 Å and 2 Rh at 2.84 Å. Sn has 4 Rh at 2.79 Å and 11 Sn at 2.94 to 3.52 Å.", "Formation energy: −0.383 eV per atom, from fcc Rh (space group Fm-3m) and grey Sn (space group Fd-3m).", "Magnetism: no moments. No lower state came from starting with parallel spins.", "Band gap (r²SCAN+D4): none, so it is a metal. The density of states at the Fermi level, averaged over about 0.1 eV, is 0.39 per eV per atom."]}, "run_times": {"this_calculation": ["r²SCAN+D4 single point, 5 runs (6 atoms): from 5 s (72 k-points, spin-polarised) to 14 s (9×9×9 k-mesh) on 4 vCPUs, summing to 37 s.", "r²SCAN+D4 relaxation (6 atoms, 7×7×7 k-mesh, 5 steps): 10 s on 4 vCPUs (AMD EPYC).", "r²SCAN+D4 relaxation (6 atoms, 9×9×9 k-mesh, 4 steps): 12 s on 16 vCPUs (Intel Xeon).", "r²SCAN+D4 single point with band energies (6 atoms, 360 k-points, bands at 163 k-points): 11 s on 4 vCPUs (AMD EPYC).", "Together these used 7.1 vCPU-minutes."]}}